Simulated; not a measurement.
{"formula": "Ba2CeBe2As4", "space_group": "C2/m", "property": "spin–orbit splittings at the band edges", "method": {"name": "r²SCAN with spin–orbit coupling", "program": "dft", "known_error": "In our tests on 11 semiconductors with no atom heavier than tellurium, r²SCAN's split-off energies were typically 5% under the measured ones (in Carrier and Wei, arXiv:cond-mat/0403409), while its gaps are usually too narrow, and its spin splittings have had only one test against measurement (Sakano et al., arXiv:1205.3005)."}, "notes": ["The bands, and so the gap, were made self-consistent with spin–orbit coupling, with no atom moved.", "The crystal has an inversion, which with time reversal keeps every level twofold, so no band's spins are split.", "Coordinates of k are in the reciprocal axes of the conventional cell.", "The remaining notes are on the crystal's structure and ground state.", "r²SCAN leaves the 4f electron of trivalent Ce at the Fermi level, which can make an insulator a metal. A partly filled 4f shell has several states in r²SCAN, and a calculation can end in one that is up to 0.1 eV per atom above the lowest."], "caution": "The crystal's structure or ground state is in some doubt; see the notes after the results.", "structure": {"cell": {"a": 15.269, "b": 4.102, "c": 7.566, "beta": 110.7}, "sites": [["Ba", "4i", 0.1366, 0, 0.5731], ["Ce", "2a", 0, 0, 0], ["Be", "4i", 0.3253, 0, 0.0216], ["As", "4i", 0.2048, 0, 0.1576], ["As", "4i", 0.4758, 0, 0.2434]], "relaxed_in": "r²SCAN+rVV10", "starting_structure": "a calculated one from the Alexandria database"}, "values": {"r²SCAN_gap_without_the_coupling_eV": 0.65, "r²SCAN_gap_with_the_coupling_eV": 0.61, "valence_top_at": "near k = (0, 0.22, 0.01)", "conduction_bottom_at": "near k = (0.44, 0, −0.14)", "valence_spin_splitting_meV": 0, "valence_spin_splitting_coefficient_α_eV_Å": 0, "conduction_spin_splitting_meV": 0, "conduction_spin_splitting_coefficient_α_eV_Å": 0}, "ground_state": {"method": "r²SCAN+rVV10", "program": "dft", "energy_above_hull_meV_per_atom": 29, "magnetic_order": "none"}, "notes_on_the_results": {"notes": ["Without the coupling, neither edge is a threefold level that lies clear of the other bands, so no split-off energy is given.", "The remaining notes are on the crystal's structure and ground state.", "At its size, the gap in r²SCAN+rVV10 is typically 20 to 40% too narrow, by our tests, and can be under half the real one.", "Its Ce comes out tetravalent, with no moment, which is doubtful in a compound without N, O, F or Cl: in our tests Ce was trivalent in all 30 such compounds that had a gap and a measured structure, though most of their formulas ask for that. So the real crystal, if it exists, may have moments on Ce, and then a narrower gap or none, whatever the method's usual error."]}, "run_times": {"this_property": ["r²SCAN single point, 2 runs (9 atoms): 15 s (48 k-points) and 22 s (200 k-points) on 4 vCPUs (Intel Xeon).", "r²SCAN single point with band energies (9 atoms, 108 k-points, bands at 179 k-points): 11 s on 16 vCPUs (Intel Xeon).", "r²SCAN single point with band energies, 2 runs (9 atoms, 108 k-points): 16 s (bands at 15 k-points) and 27 s (bands at 35 k-points) on 4 vCPUs (Intel Xeon).", "r²SCAN+SOC single point with band energies (9 atoms, 80 k-points, with a search for the band edges over many further k-points): 61 s on 16 vCPUs (AMD EPYC).", "Together these used 25 vCPU-minutes."]}}